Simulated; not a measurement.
{"step": "Rh(CH2CHCH2)2* + H* → Rh(CH2CHCH2)* + CH3CHCH2*", "face": "RhAl(110)", "about": "Part of a network of reactions for the thermal atomic layer deposition of RhAl on itself. The slab was cut from the crystal at rev-vdW-DF2's lattice (a = 2.990 Å), and is 6.4 Å thick, with its lowest 50% of atoms held and Al and Rh outermost. In rev-vdW-DF2 it had the lowest surface energy of 8 endings of 5 low-index faces that aren't polar, each in its smallest cell, at chemical potentials midway between those of the film's equilibria with its two neighbouring solids. In rev-vdW-DF2's tests of this slab with Cl, CO and an adatom, a finer k-mesh than the energies' moved an energy of adsorption by up to 0.04 eV (2.3%), a wider cell (where the site was the same) by 0.009 eV (0.5%), and more held layers by 0.06 eV (3.7%), where the percentages are of those energies' mean size.", "method": "Plane-wave PAW DFT in our DFT code. rev-vdW-DF2 made the structures and vibrations, from starts that learned potentials proposed, and r²SCAN+rVV10, optB88-vdW and RPBE are single points on those structures. optB88-vdW is close kin to rev-vdW-DF2, so their agreement shows little, and RPBE has no dispersion, so it binds large fragments too weakly. A star marks what is adsorbed. Each fragment is alone in its cell on a clean face, where a film that grows is crowded and rough. Energies are electronic, with no zero-point energy unless they say so. The slab is Al32Rh32, with its lowest 32 atoms held, in a cell of 1.01 nm² by 25 Å, with a dipole correction. Its k-mesh is 2×2 shifted for structures and 3×3 for energies, which are extrapolated from a Gaussian smearing of 0.2 eV. Each energy had a search for lower electronic states. rev-vdW-DF2's also tested for a magnet, and the other methods have spin only where it found one. Wavenumbers are with the slab held still, so by the reduced mass the stretch of a bond to one of its atoms is too low, by up to about half where that atom is much the lighter. Reactants and products are each at their lowest found, and apart, from runs that aren't among those timed here. Atoms count as bonded within 1.22 times the sum of their covalent radii plus 0.1 Å, and hollows of different stacking aren't told apart.", "search": "The learned potential PET-MAD began 32 scans, and refined the lowest, which it also tried at 24 other places. Another learned potential climbed from 32 copies of the lowest tops. DFT tried 3 of the lowest paths, and a lower one may exist. Moves between sites and conformers are taken to be faster than the step. One calculator jumped between all these structures, which is the likely cause of any warning on its trajectory's energy.", "known_errors": ["Against 15 barriers of small molecules on Ru, Rh, Ir and NiAl, derived from measurements (three are those of functionals that match molecular beams, one of them RPBE), the mean absolute error was 0.41 eV (46% of the mean size) in rev-vdW-DF2, 0.50 (55%) in r²SCAN+rVV10, 0.35 (39%) in optB88-vdW and 0.16 (18%) in RPBE. On average rev-vdW-DF2 put the 7 from the gas 0.56 eV (77%) too low, the 5 splittings on the surface 0.29 eV (31%) too low and the 3 recombinations 0.28 eV (22%) too high. In rev-vdW-DF2, 29 differences between them of over 0.2 eV (0.87 on average) were 58% off, and 86% had the right sign. So rev-vdW-DF2 missed our pass mark (0.2 eV and 25%, with differences under 50% off and 85% right in sign). RPBE met it. Trends between faces are barely tested. No measured case had a halogen, a precursor or a large ligand, or was on Mo or a silicide.", "In all 26 whole reactions that were checked against tabulated enthalpies (of metal halides, carbonyls and RuO₄), all four methods put the way from the gaseous precursor to the film too far uphill, by a mean 1.6 to 1.9 eV a molecule (47% to 57% of the mean size). Their spread doesn't show this error, and how it's shared among the steps is unknown.", "A random 162 steps were searched again on PET-MAD alone, about three times as hard and from another seed. In rev-vdW-DF2 its top was over 0.1 eV lower (about 14% of a typical barrier) in 24, and that much higher in 11. Only 10 of the lower ones were converged saddles that lead to the products, and those were at most 0.5 eV lower.", "As a test of the program alone, VASP made r²SCAN+rVV10 single points on the same structures for 1099 steps of smaller fragments without spin. Its barriers differed from our DFT code's by a mean 0.004 eV (0.6% of their mean size), and by at most 0.03."], "outcome": "The top is a saddle that was converged on DFT's forces, with a negative curvature along its mode. DFT relaxations from its two sides gave the structures before and after it. Those could stop at 0.05 eV/Å, so either may be a shelf and no true minimum.", "top_above_the_reactants_eV": {"rev-vdW-DF2": 0.84, "r²SCAN+rVV10": 0.97, "optB88-vdW": 0.73, "RPBE": 0.57, "range": "0.40 eV, 51% of their mean size (0.24 eV without RPBE)"}, "reaction_energy_eV": {"rev-vdW-DF2": 0.21, "r²SCAN+rVV10": 0.33, "optB88-vdW": 0.01, "RPBE": -0.38, "range": "0.71 eV, 305% of their mean size (0.32 eV without RPBE)", "signs": "differ, but only by RPBE's"}, "rates": {"about": "By transition-state theory, at kT/h over the highest in free energy of the top and the two sides, with no tunnelling, diffusion or count of equivalent paths. Where two fragments meet, a constant is per site, and is to be multiplied by both coverages. The adsorbate's atoms vibrate harmonically on a rigid slab, with imaginary modes and those under 50 cm⁻¹ raised to that, which understates the entropy of what is loosely bound.", "°C": [200, 300, 400], "forward": {"rev-vdW-DF2_zero_point_change_to_the_top_eV": 0.04, "rev-vdW-DF2_prefactor_over_the_top_at_300_°C_per_s": "3.5e+13", "log10_rate_constant_per_s": {"rev-vdW-DF2": [4.1, 5.8, 7.0], "r²SCAN+rVV10": [2.7, 4.7, 6.0], "optB88-vdW": [5.2, 6.7, 7.8], "RPBE": [6.9, 8.1, 9.0], "range": [4.2, 3.4, 3.0], "range_without_RPBE": [2.5, 2.0, 1.8]}}, "backward": {"rev-vdW-DF2_zero_point_change_to_the_top_eV": -0.15, "rev-vdW-DF2_prefactor_over_the_top_at_300_°C_per_s": "8.2e+11", "log10_rate_constant_per_s": {"rev-vdW-DF2": [6.7, 7.7, 8.3], "r²SCAN+rVV10": [6.7, 7.6, 8.3], "optB88-vdW": [5.8, 6.9, 7.7], "RPBE": [3.3, 4.8, 5.9], "range": [3.4, 2.9, 2.4], "range_without_RPBE": [0.9, 0.8, 0.6]}}}, "in_rev-vdW-DF2": {"apart": {"Rh(CH2CHCH2)2*": "Rh to 2 Al and 2 Rh; C to 1 Rh (×4)", "H*": "H to 1 Al and 2 Rh", "Rh(CH2CHCH2)*": "Rh to 2 Al and 1 Rh", "CH3CHCH2*": "C to 1 Rh (×2)"}, "along_the_path": {"before": {"eV_against_the_top_on_the_structures_mesh": -0.37, "parting_Rh1–C2_Å": 2.17, "forming_C2–H18_Å": 2.41, "bonded": "Rh to 2 Al and 2 Rh; C to 1 Rh (×2); H to 1 Rh"}, "top": {"eV_against_the_top_on_the_structures_mesh": 0.0, "parting_Rh1–C2_Å": 2.29, "forming_C2–H18_Å": 1.47, "bonded": "Rh to 2 Al and 2 Rh; C to 1 Rh (×2); H to 1 Rh"}, "after": {"eV_against_the_top_on_the_structures_mesh": -0.45, "parting_Rh1–C2_Å": 3.78, "forming_C2–H18_Å": 1.1, "bonded": "Rh to 2 Al and 2 Rh; C to 1 Rh (×2)"}}, "at_the_top": {"bonds_to_the_slab_Å": {"Rh1–Al(s)": [2.47, 2.51], "Rh1–Rh(s)": [2.89, 2.98], "C5–Rh(s)": [2.26], "C7–Rh(s)": [2.23], "H18–Rh(s)": [1.92]}, "own_bonds_Å": {"Rh1–C2": 2.29, "C2–C5": 1.49, "C5–C7": 1.42, "Rh1–C10": 2.23, "Rh1–C13": 2.15, "C10–C13": 1.41, "Rh1–C15": 2.24, "C13–C15": 1.42, "Rh1–H18": 1.74}, "bader_charge_e": -0.75, "bader_charges_e": {"Rh1": -0.43, "C2": -0.09, "C5": -0.08, "C7": -0.16, "C10": -0.09, "C13": -0.07, "C15": -0.13}, "work_function_eV": {"clean": 5.05, "with_it": 3.96}, "d_band_centre_of_the_bonded_atoms_when_clean_eV": -1.61, "largest_move_of_a_slab_atom_Å": 0.22, "wavenumbers_cm-1": "684i 55 71 91 99 112 122 155 176 248 265 293 329 373 383 405 491 511 696 719 721 739 754 868 890 899 908 920 938 940 995 1019 1110 1173 1186 1190 1210 1343 1376 1391 1445 1451 1478 1511 2956 2982 3002 3023 3024 3032 3039 3066 3118 3119", "structure_Å": "Rh1 0.00 0.00 1.88; C2 2.13 0.14 2.73; H3 2.78 -0.72 2.95; H4 1.60 0.41 3.66; C5 2.88 1.30 2.19; H6 2.39 2.26 2.36; C7 4.30 1.29 2.12; H8 4.84 0.40 2.44; H9 4.82 2.23 2.31; C10 -0.47 -1.41 3.55; H11 -1.10 -2.16 3.06; H12 0.37 -1.79 4.13; C13 -0.97 -0.11 3.80; H14 -0.48 0.53 4.53; C15 -1.94 0.43 2.91; H16 -2.25 1.47 3.02; H17 -2.69 -0.23 2.48; H18 1.56 -0.72 1.68; Al(s) -0.85 -1.31 -0.04; Al(s) 0.90 1.28 -0.09; Rh(s) -1.69 1.20 -0.14; Rh(s) 1.78 -1.26 -0.15; Rh(s) 3.53 1.21 0.03"}}, "run_times": ["a search for a fragment's poses with the learned potential PET-MAD (81 atoms): 672 s on 16 vCPUs (Intel Xeon).", "a search for a step's saddles with the learned potential PET-MAD (82 atoms): 1,415 s on 16 vCPUs (AMD EPYC).", "rev-vdW-DF2 search for a saddle and its ends in our DFT code, with the learned potential PET-MAD choosing the steps, 2 runs (82 atoms): 367 to 641 s each on 16 vCPUs (AMD EPYC).", "rev-vdW-DF2 relaxation of a slab in our DFT code (64 atoms): 21 s on 16 vCPUs (AMD EPYC).", "rev-vdW-DF2 single point on a slab in our DFT code, with a search for lower electronic states, 3 runs (64 to 82 atoms): 12 to 199 s each on 16 vCPUs (AMD EPYC).", "r²SCAN+rVV10 single point on a slab in our DFT code, with a search for lower electronic states, 2 runs (64 to 82 atoms): 72 to 96 s each on 16 vCPUs (AMD EPYC).", "optB88-vdW single point on a slab in our DFT code, with a search for lower electronic states, 2 runs (64 to 82 atoms): 21 to 92 s each on 16 vCPUs (AMD EPYC, Intel Xeon).", "RPBE single point on a slab in our DFT code, with a search for lower electronic states, 2 runs (64 to 82 atoms): 18 to 22 s each on 16 vCPUs (AMD EPYC).", "searches for saddles and their ends with a learned potential, and not DFT (82 atoms): 28 s on one shared H100.", "rev-vdW-DF2 force constants of an adsorbate by finite differences in our DFT code, 3 runs (82 atoms): 351 to 407 s each on 16 vCPUs (AMD EPYC)."]}